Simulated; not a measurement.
{"formula": "BiTeI", "space_group": "P3m1", "property": "the optical frequencies, with the atoms that move in each", "method": {"name": "lattice dynamics at Γ, starting from the crystal as relaxed in optB86b-vdW", "program": "VASP 6.6.1", "run_in": "optB86b-vdW", "as_run": ["VASP calculated the vibrations at Γ from displacements in optB86b-vdW, for the relaxed crystal."], "in_general": "The harmonic frequencies at the zone centre of the primitive cell are calculated in the ground state's own method and magnetic order, for a metal or an insulator. They leave out the longitudinal shift, anharmonicity and the rest of the zone, so they can't show that a crystal is stable. Against 15 or more crystals' measurements, r²SCAN's and HSE06's highest frequency was typically 2 or 3% off, more if soft. Our DFT code gives the force constants, or VASP the forces on displaced atoms, from which our own scripts take them. The scripts impose the crystal's symmetry and the acoustic sum rule, and find the modes.", "caveats": ["It is sometimes given in P3, a subgroup of this structure's P3m1."]}, "notes": ["VASP calculated the vibrations at Γ from displacements in optB86b-vdW, for the relaxed crystal."], "structure": {"cell": {"a": 4.367, "c": 6.923}, "sites": [["Bi", "1a", 0, 0, 0], ["Te", "1b", "1/3", "2/3", 0.2485], ["I", "1c", "2/3", "1/3", 0.6946]], "relaxed_in": "optB86b-vdW", "starting_structure": "a calculated one from the Materials Project"}, "values": {"lowest_optical_vibration_at_Γ_in_cm⁻¹": 61, "highest_vibration_at_Γ_without_the_longitudinal_shift_in_cm⁻¹": 148}, "notes_on_the_results": {"notes": ["Optical vibrations at Γ in cm⁻¹, each with the element that has the largest share of its kinetic energy: 61 (×2, 67% I), 96 (71% I), 106 (×2, 72% Te), 148 (52% Te). In a polar crystal these are the transverse frequencies.", "Each element's frequency in cm⁻¹, if one of its atoms moved in every primitive cell, all in step, with the other atoms held, as a root mean square over sites and directions: Bi 78, Te 99 and I 67. The root mean square of all the frequencies at Γ, with the three acoustic ones as zero, is 83 cm⁻¹."]}, "run_times": {"this_calculation": ["VASP, optB86b-vdW forces in one displaced cell for Γ phonons, 6 runs (3 atoms, 240 k-points): 32 to 71 s each on 16 vCPUs, summing to 4.8 min."]}}